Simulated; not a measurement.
{"formula": "Li2ThSnBr8", "space_group": "P-1", "property": "orbital make-up of the electronic states", "method": {"name": "r²SCAN+rVV10, with Löwdin's projections of the states", "program": "our DFT code", "known_error": "In our tests on 61 crystals, our DFT code and VASP agreed within 0.05 eV on a centre and 1 point on a share nine times in ten, but another choice of orbitals often changes a share by 10 to 60% of itself, and typically moves a centre by 0.1 eV, or by 0.3 for an early metal's d and 0.7 for a metal's p."}, "notes": ["Our DFT code projects the states on free atoms' orbitals, made orthogonal by Löwdin's method, and our own script averages over energy, so counts and shares are approximate.", "A shell's centre is the mean energy of the middle 80% of its filled states, over all its element's atoms, and its marks are the means around their 10% and 90% points. Its count includes its share of the bonds, so a formally empty shell has one too.", "Energies are from the valence-band top, and states are counted down to −12 eV, or −17 for Th 6d, Sn 5s, Sn 5p and Br 4p. A shell may have gaps between its marks, so its centre is a mean and needn't be a level. Weight in a distant band can pull a mark far out, and the centre too.", "The shares of the highest filled and the lowest empty state are means over any states that are degenerate with them. Those within 0.3 eV can differ, since a flatter band nearby can outweigh that state.", "In reality the 5f states of Th are much changed by spin–orbit coupling and by correlation, which are left out, so their figures are only a rough guide.", "The rest of the states lies in shells that aren't named, such as most elements' outer s, or in no orbital, as between the atoms. Most metals' empty p shells aren't projected on, so their neighbours' counts and shares take in part of that weight.", "The d shell of Th is wide enough to take in part of the neighbours' states, so its weight in the filled states can be too high.", "The f shell of Th is empty in the free atom, so its count is mixed in from other states, and its weight in the filled states depends much on the projection.", "r²SCAN puts the empty f levels of Th too low, so their share of the lowest empty states can be too high.", "These states are calculated without spin–orbit coupling, which would split Br 4p, Sn 5p, Th 5f and Th 6d.", "The remaining notes are on the crystal's structure and ground state.", "The gap of a halide in r²SCAN+rVV10 is typically 25 to 35% too narrow, by our tests."], "values": {"filled_shells": {"Th 6d": {"electrons_per_atom": 2.1, "centre_eV": null, "lower_mark_eV": null, "upper_mark_eV": -1.8}, "Th 5f": {"electrons_per_atom": 0.6, "centre_eV": -1.88, "lower_mark_eV": -2.7, "upper_mark_eV": -1.1}, "Sn 5s": {"electrons_per_atom": 2.0, "centre_eV": -4.85, "lower_mark_eV": -6.8, "upper_mark_eV": -0.2}, "Sn 5p": {"electrons_per_atom": 1.4, "centre_eV": null, "lower_mark_eV": null, "upper_mark_eV": -2.2}, "Br 4p": {"electrons_per_atom": 5.4, "centre_eV": -2.18, "lower_mark_eV": -3.5, "upper_mark_eV": -1.1}}, "shares_within_0.3_eV_of_the_valence_band_top_percent": {"Br 4p": 68, "Sn 5s": 26, "Th 6d": 3, "Th 5f": 2, "the rest": 2}, "shares_within_0.3_eV_of_the_conduction_band_bottom_percent": {"Th 5f": 82, "Sn 5p": 11, "Br 4p": 3, "Th 6d": 1, "the rest": 3}, "shares_of_the_highest_filled_state_percent": {"Br 4p": 69, "Sn 5s": 25, "Th 5f": 3, "the rest": 2}, "shares_of_the_lowest_empty_state_percent": {"Th 5f": 61, "Sn 5p": 28, "Br 4p": 6, "the rest": 5}}, "structure": {"cell": {"a": 6.787, "b": 6.912, "c": 8.781, "alpha": 72.38, "beta": 89.91, "gamma": 78.11}, "sites": [["Li", "2i", 0.4569, 0.354, 0.6721], ["Th", "1a", 0, 0, 0], ["Sn", "1b", 0, 0, 0.5], ["Br", "2i", 0.1177, 0.2385, 0.1822], ["Br", "2i", 0.0978, 0.2646, 0.697], ["Br", "2i", 0.39, 0.748, 0.0466], ["Br", "2i", 0.407, 0.741, 0.5651]], "relaxed_in": "r²SCAN+rVV10", "starting_structure": "a calculated one from the Alexandria database"}, "ground_state": {"method": "r²SCAN+rVV10", "program": "our DFT code", "energy_above_hull_meV_per_atom": 60, "magnetic_order": "none"}, "notes_on_the_results": {"notes": ["Part of Th 6d lies far down, among the s bands, which pull its lower mark down to −14.5 eV, and can pull its centre too, which comes out at −4.23 eV, so neither is given as a value.", "Part of Sn 5p lies far down, among the s bands, which pull its lower mark down to −13.4 eV, and can pull its centre too, which comes out at −4.10 eV, so neither is given as a value."]}, "run_times": {"this_property": ["Our DFT code, r²SCAN+rVV10 single point with density of states (12 atoms, 48 k-points, 567-point k-mesh for the density of states): 96 s on 16 vCPUs (Intel Xeon)."]}}